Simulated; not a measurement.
{"material": "amorphous C₅₈H₂₈Si₁₄ at 1.901 g/cm³", "nominal_atomic_percent": {"C": 58.0, "H": 28.0, "Si": 14.0}, "how_its_cells_were_made": "Learned potentials (NEPs) cooled 6 melts of about 122 atoms (starting temperature 3900 to 4000 K) at 8.5 to 35 K/ps, at the stated density. Of several coolings of each, the amorphous one of lowest energy was annealed by the learned potential PET-MAD. The amorphous ones were 6 from NEP89. VASP, in r²SCAN+rVV10 without spin, then relaxed each glass's atoms at 0 K. Springs hindered gas molecules from forming while it was hot. The density is an input. So fast a quench leaves far more dangling bonds than a real film has, and the composition may really crystallise or unmix.", "remarks": ["Some of these results are doubtful; see the notes after them."], "cell": "Number 2 of 6. One cell's values scatter about the glass's.", "atoms_in_the_cell": {"C": 70, "H": 34, "Si": 17}, "structure": {"method": "A learned potential's quench, last relaxed in r²SCAN+rVV10 by our DFT code.", "cubic_cell_side_angstrom": 10.571, "positions_angstrom": {"C": [[4.03, 1.57, 7.36], [7.89, 3.66, 8.96], [8.11, 1.52, 10.27], [0.06, 1.16, 4.05], [1.05, 3.12, 7.41], [7.59, 6.57, 3.46], [2.24, 5.33, 7.05], [8.4, 7.22, 8.15], [2.02, 3.9, 6.86], [6.41, 5.89, 7.48], [4.65, 2.65, 4.9], [7.08, 4.37, 2.46], [5.52, 0.47, 0.2], [2.97, 7.04, 10.4], [6.6, 3.57, 6.3], [7.36, 8.69, 2.25], [6.8, 2.98, 2.58], [8.99, 4.61, 4.1], [7.8, 7.55, 4.6], [3.96, 7.9, 0.64], [8.48, 4.79, 8.37], [7.69, 0.84, 6.35], [2.26, 0.59, 5.92], [7.83, 5.15, 3.46], [9.27, 3.22, 4.05], [9.88, 4.77, 8.13], [3.69, 0.41, 6.37], [5.87, 2.28, 1.76], [5.57, 7.06, 7.43], [4.5, 4.66, 6.82], [10.05, 5.52, 4.6], [7.88, 9.76, 8.27], [0.25, 1.55, 10.05], [6.76, 5.08, 1.27], [9.84, 7.22, 8.13], [4.87, 3.01, 1.05], [7.58, 8.38, 8.05], [4.19, 9.72, 7.22], [6.89, 6.44, 1.15], [7.18, 7.21, 2.29], [3.34, 0.12, 3.21], [0.21, 9.29, 9.23], [0.01, 3.54, 8.34], [0.17, 8.38, 8.24], [3.01, 5.66, 3.38], [3.64, 5.75, 6.97], [6.89, 1.35, 5.16], [6.23, 8.31, 7.62], [10.53, 2.62, 4.1], [5.87, 4.7, 6.87], [10.52, 6.02, 7.79], [2.75, 3.11, 10.37], [9.94, 9.29, 10.48], [3.47, 8.37, 6.81], [6.07, 0.2, 4.48], [3.33, 8.95, 1.55], [6.06, 2.61, 5.49], [5.69, 9.59, 7.36], [6.85, 0.01, 7.5], [8.68, 2.64, 9.48], [6.01, 0.86, 1.49], [7.74, 5.97, 7.99], [1.26, 6.26, 7.29], [4.19, 0.98, 10.41], [10.06, 2.6, 9.27], [2.55, 4.59, 10.53], [4.15, 9.38, 2.81], [4.2, 7.05, 7.11], [3.38, 5.6, 10.26], [4.01, 2.44, 0.18]], "H": [[4.69, 4.04, 1.34], [7.61, 9.0, 1.23], [6.73, 6.92, 0.19], [7.56, 1.94, 0.53], [4.57, 3.34, 4.06], [2.4, 8.54, 1.96], [6.8, 7.91, 4.9], [0.87, 3.21, 4.23], [8.9, 10.11, 8.22], [2.45, 2.83, 9.35], [1.98, 7.08, 0.3], [9.75, 6.02, 5.52], [8.09, 1.69, 6.91], [6.81, 3.61, 9.07], [0.39, 4.97, 4.84], [7.65, 3.49, 6.53], [8.29, 7.17, 5.48], [2.67, 4.67, 3.07], [2.49, 6.41, 2.78], [4.39, 5.41, 9.91], [4.09, 5.74, 3.22], [4.71, 8.35, 10.55], [6.14, 9.89, 5.14], [2.79, 5.81, 4.44], [4.14, 8.58, 3.57], [3.5, 8.43, 5.7], [6.48, 4.51, 0.4], [10.57, 8.92, 0.74], [10.29, 6.3, 3.87], [4.52, 7.23, 1.31], [1.54, 4.87, 0.27], [5.11, 1.62, 7.54], [2.84, 7.48, 9.4], [9.1, 8.6, 10.42]], "Si": [[1.16, 0.3, 8.97], [4.32, 0.85, 4.61], [3.63, 3.1, 6.4], [7.9, 2.04, 3.67], [1.49, 8.07, 6.89], [9.34, 0.47, 2.85], [3.49, 0.44, 8.73], [9.68, 0.27, 5.67], [8.76, 8.9, 3.62], [9.55, 0.52, 0.44], [0.33, 8.82, 4.85], [0.89, 1.26, 6.93], [6.88, 0.37, 9.45], [1.66, 0.09, 4.26], [1.42, 2.1, 0.87], [2.94, 0.26, 1.33], [6.04, 10.03, 2.72]]}}, "density": {"method": "It's an input.", "g_per_cm3": 1.9}, "pressure": {"method": "The static pressure at that density, in r²SCAN+rVV10 by our DFT code.", "known_error": "It was within 1.5 GPa of VASP's in 19 films. It depends on the quench, and isn't a prediction of a deposited film's stress.", "gpa": -0.8}, "thermal_conductivity": {"method": "Calculated by the harmonic theory of Allen and Feldman, in r²SCAN+rVV10 without spin, by our plane-wave PAW DFT code. That relaxed the cell's atoms again at its volume, to 0.003 eV/Å, and found its force constants by perturbation theory, at 500 eV and the k-point (¼, ¼, ¼). They were interpolated to 4×4×4 wavevectors. The long-ranged forces of the Born charges are left out in this cell, where the filled and empty levels at that k-point, which may be a defect's, lie within 0.5 eV, and the levels there are smeared by 0.05 eV. A mode's diffusivity sums its couplings to the others by the heat flux, and we gave that sum's delta function a Gaussian's standard deviation of 2.2 meV, which is four spacings of the lower half of the modes. The modes have Bose–Einstein statistics, and the structure is frozen at every temperature. Anharmonicity, the long free paths of sound waves, any electrons' heat and a film's interfaces are left out.", "known_error": "It failed its check, and can read far too low. For 17 films of silicon nitride, silicon and carbon at room temperature, it gave a median 0.7 of the measured value, and 0.4 to 1.0 for eight in ten. It told them apart no better than one constant does. Hydrogenated silicon came out at a third of the measured value, and a bulk diamond-like carbon at under a tenth. Three carbon films read 0.8 to 1.5 at room temperature, and 0.4 to 0.9 at 100 K.", "at_300_k_w_per_m_k": 0.913, "along_x_y_and_z_at_300_k_w_per_m_k": [0.969, 1.31, 0.464], "by_temperature_w_per_m_k": {"100 K": 0.374, "150 K": 0.571, "200 K": 0.719, "250 K": 0.83, "300 K": 0.913, "400 K": 1.03, "500 K": 1.1, "600 K": 1.14}}, "notes_on_the_results": {"remarks": ["The cells together hold free molecules, which a real film might lose: 1 CH4."]}, "run_times": ["r²SCAN+rVV10 relaxation, perturbation theory and Allen–Feldman sums in our DFT code (121 atoms): 506 s on 16 vCPUs (AMD EPYC)."]}